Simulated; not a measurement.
{"formula": "K2MgCl4", "space_group": "I4/mmm", "property": "large polarons", "method": {"name": "r²SCAN+rVV10, by Fröhlich's model and Feynman's solution of it, from the band masses, the Born charges and the vibrations at Γ, with the response to a field in r²SCAN", "program": "our DFT code", "known_error": "In our tests on six simple semiconductors and halides, the electrons' coupling lay within 20% of the value that follows from measurements in five (listed by Devreese, arXiv:cond-mat/0004497) and was half of it in CuCl (whose measured phonon we took from memory), and holes, edges of d or f bands and compounds of Pb, Bi or Po weren't tested."}, "notes": ["Masses are in electron masses, at the polar phonons' energy from each band edge, and α is the Fröhlich coupling. The model leaves out short-range forces, which can trap a carrier whatever its α.", "Here k is in the reciprocal vectors of the cell that is given.", "The remaining notes are on the crystal's structure and ground state.", "The gap of a halide in r²SCAN+rVV10 is typically 25 to 35% too narrow, by our tests."], "caution": "The crystal's structure or ground state is in some doubt; see the notes after the results.", "values": {"electron_frohlich_coupling": 4.29, "electron_polaron_binding_meV": 116, "electron_polaron_mass_m_e": 1.2, "hole_frohlich_coupling": 10.3, "hole_polaron_binding_meV": null, "hole_polaron_mass_m_e": null, "mean_longitudinal_polar_phonon_meV": 25}, "structure": {"cell": {"a": 4.896, "c": 15.502}, "sites": [["K", "4e", 0, 0, 0.3583], ["Mg", "2a", 0, 0, 0], ["Cl", "4c", 0, 0.5, 0], ["Cl", "4e", 0, 0, 0.1612]], "relaxed_in": "r²SCAN+rVV10", "starting_structure": "a calculated one from the Materials Project"}, "ground_state": {"method": "r²SCAN+rVV10", "program": "our DFT code", "energy_above_hull_meV_per_atom": 14, "magnetic_order": "none"}, "notes_on_the_results": {"notes": ["ε∞ is 2.47 and ε₀ is 8.12, and 1/ε∞ − 1/ε₀, as a mean over directions, is 0.277. The longitudinal polar modes that screen most lie between 11 and 46 meV. One mean stands for them only roughly.", "Electrons, at Γ: the conductivity mass is 0.42, and α uses ⟨√m⟩² = 0.42. Summed over the polar modes, α is 4.29, and with a mean phonon of 25 meV the length √(ħ/2mω) is 18.9 Å. The polaron is bound by 116 meV, and its mass is 1.2.", "Holes, at the zone-boundary point k = (0.5, 0.5, 0): the conductivity mass is 2.1, and α uses ⟨√m⟩² = 2.3. Summed over the polar modes, α is 10.31, and with a mean phonon of 25 meV the length √(ħ/2mω) is 8.0 Å. The polaron is bound by 358 meV, and its mass is 450. By direction and band, the masses run from about 1.3 to 5.5 or more, so one mass stands for them only roughly. The polaron's binding and mass count as no value, since so strongly coupled a carrier may well trap itself and hop, which a large polaron's model doesn't describe. Another valley at a point near k = (0.37, 0, 1), 0.08 eV further from the gap, is left out.", "The remaining notes are on the crystal's structure and ground state.", "Only estimates put some other structures of this formula higher, so one may still be lower. They rest partly on a stored DFT result in ABINIT's r²SCAN, shifted by a fit to the scale of our DFT code's r²SCAN+rVV10, and partly on a structure that a learned potential relaxed, and DFT didn't."]}, "run_times": {"this_property": ["Our DFT code, r²SCAN+rVV10 finite-difference Γ-point phonons with their ground state (7 atoms, 75 k-points): 26 s on 16 vCPUs (Intel Xeon).", "Our DFT code, r²SCAN DFPT permittivity and Born charges with their ground state (7 atoms, 75 k-points, further k-points of its own for the field's response): 11 s on 4 vCPUs (AMD EPYC 9R45).", "Our DFT code, r²SCAN+rVV10 single point with band energies, 5 runs (7 atoms, 75 k-points): from 5 s (bands at 7 k-points) to 9 s (bands at 42 k-points) on 4 vCPUs (AMD EPYC), summing to 34 s.", "Together these used 9.9 vCPU-minutes."]}}